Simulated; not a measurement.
{"formula": "BaCu2HfS4", "space_group": "I222", "property": "second-order optical susceptibility", "method": {"name": "r²SCAN perturbation theory to third order, for the electrons at low frequency with the ions held", "program": "The DFT code, with our own scripts for the figures over directions", "known_error": "In our tests on 17 crystals with gaps over 1.5 eV in r²SCAN, a main entry was typically 15% from the one measured with infrared light and at worst 3 times it, in NaNO₂, and small entries were far rougher."}, "notes": ["The response has local fields but no excitons, and keeps r²SCAN's own gap, which is about 1.7 eV on its k-mesh, though a mesh can miss the band edges.", "d is half of χ⁽²⁾, in Voigt's notation with x, y and z along a, b and c. Symmetry, and Kleinman's at low frequency, gives the entries that aren't listed, and all change sign in the inverted crystal.", "A powder's d is Kurtz and Perry's root mean square over orientations, which ignores phase matching. The largest d is a size, without its sign.", "Copper's filled 3d levels lie too high in r²SCAN, which often makes the gap far too narrow, so the electrons' response may be several times too large.", "The values leave out spin–orbit coupling.", "The remaining notes are on the crystal's structure and ground state.", "r²SCAN puts Cu's and Ag's filled d levels too high, so such a compound's gap is typically 0.6 to 1.1 eV too narrow, and can close."], "structure": {"cell": {"a": 6.151, "b": 7.516, "c": 8.329}, "sites": [["Ba", "2a", 0, 0, 0], ["Cu", "4j", 0, 0.5, 0.1496], ["Hf", "2c", 0, 0, 0.5], ["S", "8k", 0.2227, 0.1786, 0.326]], "relaxed_in": "r²SCAN", "starting_structure": "a calculated one from the Alexandria database"}, "values": {"powder_d_pm_per_V": 6.94, "largest_d_with_pump_and_harmonic_polarised_alike_pm_per_V": 9.48, "light_polarised_for_that_d": "at θ = 55° from z and φ = 45° from x", "d_pm_per_V": {"d14": -8.21}, "refractive_indices_for_light_polarised": {"along a": 2.497, "along b": 2.366, "along c": 2.416}, "miller_ratio_pm_per_V": 0.059}, "ground_state": {"method": "r²SCAN", "program": "dft", "energy_above_hull_meV_per_atom": 83, "magnetic_order": "none"}, "notes_on_the_results": {"notes": ["Miller's ratio is the powder's d over the cube of the mean linear susceptibility. The run bounds its own numerical error at 0.02 pm/V in an entry of d."]}, "run_times": {"this_property": ["r²SCAN DFPT Raman tensors and χ⁽²⁾ with their ground state (8 atoms, 4×4×4 k-mesh, 5×5×5 k-mesh for the density and further k-points of its own for the field's response): 2.4 min on 16 vCPUs (Intel Xeon)."]}}